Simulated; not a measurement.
{"formula": "WMo", "space_group": "Fd-3m", "property": "lattice thermal conductivity", "of": {"temperature_K": 300}, "method": {"name": "the phonons' Boltzmann equation with three-phonon, four-phonon and isotope scattering but none by electrons, and wave-like tunnelling between branches, on forces from r²SCAN", "program": "The DFT code, phono3py 4.13 and FourPhonon 1.3, with our own scripts for the force constants", "known_error": "In our test on six metals, against the lattice's part in published calculations that have the electrons' scattering, three came within 15% and three were about 2 to 4 times too high, and four carbides and nitrides that we checked for their high values were 4 to 9 times too high."}, "notes": ["The conductivity is the ordered model's. Scattering by disorder is left out, so the disordered alloy's may be several times lower, above all where it mixes unlike masses.", "The conductivity is a mean over directions, for the perfect lattice as it is at 0 K, whether or not that survives to this temperature.", "The force constants were fitted to the forces in 72 randomly displaced supercells, without the long-range forces of Born charges, which need a gap.", "In r²SCAN the crystal has no gap, or one of under 0.1 eV. Heat that electrons carry, which is most of a good metal's, is left out, and so is their scattering of phonons. In our test, InAs, InSb and black phosphorus, whose calculated gaps are under 0.1 eV, came within 13% of their measured conductivities. Cu, TiC and θ-TaN came within 15% of the lattice's part in published calculations that have that scattering, but W was 4 times as high. Al was about 2 to 3.5 times as high as published even without it. TiN, HfN, TaC and NbC, which were checked for their high values, were 4 to 9 times as high as published lattice parts.", "The strongest bonds set the cubic forces' share, which says little of a loosely held atom.", "The carriers' medians are weighted by the heat that each mode carries, and that of the free path needn't be the product of the other two. These medians follow whichever modes still carry the heat, so more scattering can raise them.", "Branches are counted from the lowest at each wavevector.", "The phonons' mesh has 3,375 wavevectors, and a listed mode's share of the heat is that of all its equivalent wavevectors together. The modes nearest Γ also stand for the longer waves that the mesh misses, so their shares, and those of the lowest frequencies, depend on the mesh.", "The grains' walls are taken to scatter every phonon.", "The heat capacity and the diffusivity too are the vibrations' alone.", "The supercells' electrons are smeared by 0.2 eV, which weakens any anomaly that comes from the Fermi surface.", "Wavevectors q are in the reciprocal axes of the conventional cell.", "The values leave out spin–orbit coupling."], "caution": "Some of these results are doubtful; see the notes after them.", "structure": {"origin_choice": 2, "cell": {"a": 6.32}, "sites": [["W", "8a", 0.125, 0.125, 0.125], ["Mo", "8b", 0.375, 0.375, 0.375]], "relaxed_in": "r²SCAN", "starting_structure": "an ordered model of a disordered alloy, made by putting other elements into a structure from the Materials Project or the Crystallography Open Database and relaxing it with the learned potential PET-OMat"}, "values": {"conductivity_W_per_m_K": 41, "isotopically_pure_conductivity_W_per_m_K": 51, "conductivity_in_100_nm_grains_W_per_m_K": 21, "lattice_thermal_diffusivity_mm2_per_s": 17, "isochoric_heat_capacity_MJ_per_m3_K": 2.46, "heat_carriers": {"median_free_path_nm": 79, "median_speed_km_per_s": 2.9, "median_lifetime_ps": 34, "percent_of_heat_capacity_that_carries_half_the_heat": 3.9}, "frequency_below_which_heat_is_carried_cm-1": {"50%": 107, "90%": 162}, "percent_of_heat_by_frequency_cm-1": {"0 to 20": 4, "20 to 40": 8, "40 to 60": 8, "60 to 80": 10, "80 to 100": 14, "100 to 120": 18, "120 to 140": 13, "140 to 160": 13, "160 to 180": 7, "over 180": 4}, "percent_of_heat_by_branch": {"1": 26, "2": 24, "3": 32, "4": 4, "5": 3, "6": 7, "7 to 12": 4}, "modes_that_carry_the_most_heat": [{"branch": 3, "at": "q = (1/5, 1/15, 1/15)", "equivalent_wavevectors": 24, "frequency_cm-1": 66, "speed_km_per_s": 5.5, "lifetime_ps": 49, "percent_of_heat": 2.1}, {"branch": 3, "at": "q = (1/15, 1/15, 1/15)", "equivalent_wavevectors": 8, "frequency_cm-1": 34, "speed_km_per_s": 5.5, "lifetime_ps": 100, "percent_of_heat": 2.1}, {"branch": 1, "at": "q = (1/15, 1/15, 1/15)", "equivalent_wavevectors": 8, "frequency_cm-1": 20, "speed_km_per_s": 3.3, "lifetime_ps": 240, "percent_of_heat": 1.8}, {"branch": 2, "at": "q = (1/15, 1/15, 1/15)", "equivalent_wavevectors": 8, "frequency_cm-1": 20, "speed_km_per_s": 3.3, "lifetime_ps": 240, "percent_of_heat": 1.8}, {"branch": 3, "at": "q = (1/3, 1/5, 1/15)", "equivalent_wavevectors": 48, "frequency_cm-1": 111, "speed_km_per_s": 4.6, "lifetime_ps": 34, "percent_of_heat": 1.8}, {"branch": 3, "at": "q = (2/15, 2/15, 0)", "equivalent_wavevectors": 12, "frequency_cm-1": 55, "speed_km_per_s": 5.5, "lifetime_ps": 66, "percent_of_heat": 1.6}, {"branch": 3, "at": "q = (7/15, 1/5, 1/15)", "equivalent_wavevectors": 48, "frequency_cm-1": 137, "speed_km_per_s": 3.3, "lifetime_ps": 50, "percent_of_heat": 1.5}, {"branch": 3, "at": "q = (2/5, 4/15, 2/15)", "equivalent_wavevectors": 48, "frequency_cm-1": 133, "speed_km_per_s": 3.6, "lifetime_ps": 39, "percent_of_heat": 1.4}], "heat_capacity_weighted_anharmonic_linewidth_percent_of_frequency": 0.11, "cubic_forces_at_classical_thermal_displacements_percent_of_harmonic": 8, "four_phonon_percent_of_heat_carrying_phonons_scattering": 5, "tunnelling_percent_of_conductivity": 0}, "ground_state": {"method": "r²SCAN", "program": "dft", "energy_above_hull_meV_per_atom": 7, "magnetic_order": "none"}, "notes_on_the_results": {"notes": ["Its phonons live so long that scattering by electrons, which is left out, may well dominate. So the conductivity may be several times too high, and fall too fast with temperature.", "The conductivity would be 7% higher without four-phonon scattering, and 2% lower in the relaxation-time approximation.", "Our own correction for the longest sound waves, which phono3py's mesh samples poorly, gives 5% of the conductivity.", "A separate calculation of its harmonic spectrum, by frozen waves, found no imaginary mode at its own wavevectors.", "The remaining notes are on the crystal's structure and ground state.", "The crystal lies 7 meV per atom above another structure of this formula, one from OQMD in space group Pm-3m."]}, "run_times": {"this_property": ["Drawing of randomly displaced supercells: 1 s on 4 vCPUs (Intel Xeon).", "r²SCAN single point, 70 runs: from 7 s (20 atoms, 48 k-points) to 52 s (32 atoms, 96 k-points) on 16 vCPUs, summing to 24 min.", "r²SCAN single point, 6 runs (16 atoms): from 16 s (4×4×4 k-mesh) to 29 s (72 k-points) on 4 vCPUs (AMD EPYC), summing to 2.2 min.", "phono3py and FourPhonon, phonon Boltzmann transport with three-phonon scattering and randomly sampled four-phonon processes, after a fit of force constants to given forces (4 atoms, 3,375 three-phonon q-points): 3.0 min on 16 vCPUs (AMD EPYC).", "Together these used 7.3 vCPU-hours."]}}